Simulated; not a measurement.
{"formula": "EuVO4", "space_group": "I4_1/amd", "property": "the band gap in the modified Becke–Johnson potential, a semilocal stand-in for a hybrid", "method": {"name": "the mBJ potential, starting from the crystal as relaxed in r²SCAN", "program": "VASP 6.6.1", "run_in": "mBJ", "in_general": "Tran and Blaha's potential (2009) is made for gaps. It is self-consistent on the ground state's structure and magnetic order, without spin–orbit coupling. In our tests against measured gaps, it erred by 0.2 eV without bias for 29 common s–p semiconductors, where r²SCAN was 0.55 too low. mBJ averaged 0.7 too low for wide-gap insulators, 0.4 for empty d shells and 1.3 for copper(I). Open d shells can be far off. VASP gives the potential and its levels, and our own scripts find the band edges.", "caveats": ["In an insulator, potentials of this kind put the f levels of Eu too near the Fermi level. So a real gap that involves them usually comes out too small, and is often missing where the shell holds electrons. With a partly filled shell mBJ's gap can also depend on the program. In our four tests, VASP and an all-electron code differed by 0.2 eV with Gd, and by 0.6 to 1.2 with Eu or Np, in both directions.", "The authors of mBJ fitted its two parameters to the measured band gaps of 23 solids, and this crystal may have been among them."]}, "notes": ["In an insulator, potentials of this kind put the f levels of Eu too near the Fermi level. So a real gap that involves them usually comes out too small, and is often missing where the shell holds electrons. With a partly filled shell mBJ's gap can also depend on the program. In our four tests, VASP and an all-electron code differed by 0.2 eV with Gd, and by 0.6 to 1.2 with Eu or Np, in both directions."], "structure": {"origin_choice": 2, "cell": {"a": 7.247, "c": 6.36}, "sites": [["Eu", "4a", 0, 0.75, 0.125], ["V", "4b", 0, 0.25, 0.375], ["O", "16h", 0, 0.0685, 0.2036]], "relaxed_in": "r²SCAN", "starting_structure": "a calculated one from the Materials Project"}, "values": {"band_gap_in_mBJ_in_eV": 1.73, "excess_of_the_least_direct_gap_over_the_band_gap_in_mBJ_in_eV": 0.02}, "notes_on_the_results": {"notes": ["Band gap in mBJ, by VASP, on the structure and in the magnetic order that r²SCAN gave: 1.73 eV, indirect, from a point near k = (0, 0, 0.8) to a point near k = (0, 0, 0.4). Both edges belong to the majority spin. The least direct gap within one spin is 1.76 eV, at a point near k = (0, 0, 0.63). Here k is in the reciprocal axes of the conventional cell.", "The potential's strength c, which follows from the cell's mean of |∇ρ|/ρ, is 1.44. Becke and Johnson's own potential has c = 1.", "Band gap in r²SCAN itself, by our DFT code in the ground state: 0.50 eV, indirect, from a point near k = (0, 0, 0.72) to a point near k = (0, 0, 0.44).", "Moments within atomic spheres in mBJ: Eu 5.84 μB (r²SCAN has 5.93)."]}, "run_times": {"this_calculation": ["VASP, mBJ ground state and band-edge search, including its r²SCAN start (12 atoms, 5×5×5 k-mesh, spin-polarised): 28 min on 16 vCPUs (Intel Xeon)."]}}